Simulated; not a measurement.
{"formula": "Cu5O4(AsO4)2", "space_group": "P-1", "property": "band gap and magnetic moments under pressure", "method": {"name": "r²SCAN, from cells of slightly less and more volume with the shape and atoms relaxed, at 0 K", "program": "dft", "known_error": "In our tests of r²SCAN on nine mostly stiff crystals without moments, the gap's dE/d ln V was on average 1.0 eV from the measured one and its dE/dP 7 meV per GPa, though a soft crystal's error per GPa can be many times that, and those tests say nothing of a magnet's slopes."}, "notes": ["The remaining notes are on the crystal's structure and ground state.", "r²SCAN can choose the wrong magnetic order, or give one to a crystal that really has none."], "caution": "The crystal's structure or ground state is in some doubt; see the notes after the results.", "values": {"gap_slope_with_pressure_meV_per_GPa": -35.9, "gap_slope_with_log_volume_eV": 2.37, "least_direct_gap_slope_with_log_volume_eV": 1.99, "log_moment_slope_with_log_volume": 0.21, "hydrostatic_bulk_modulus_GPa": 66.0}, "structure": {"cell": {"a": 5.965, "b": 6.039, "c": 7.059, "alpha": 110.98, "beta": 97.99, "gamma": 106.15}, "sites": [["Cu", "1a", 0, 0, 0], ["Cu", "2i", 0.3251, -0.0029, 0.3428], ["Cu", "2i", 0.3323, 0.4985, 0.3182], ["As", "2i", 0.183, 0.4642, 0.8119], ["O", "2i", 0.0036, 0.6178, 0.7468], ["O", "2i", 0.0103, 0.1645, 0.783], ["O", "2i", 0.3119, 0.1708, 0.1771], ["O", "2i", 0.3332, 0.3959, 0.6197], ["O", "2i", 0.347, 0.64, 0.0573], ["O", "2i", 0.3551, 0.8187, 0.5007]], "relaxed_in": "r²SCAN", "starting_structure": "a calculated one from the Alexandria database"}, "ground_state": {"method": "r²SCAN", "program": "dft", "energy_above_hull_meV_per_atom": 68, "band_gap_eV": 0.37, "magnetic_order": "antiferromagnetic"}, "notes_on_the_results": {"notes": ["With 1% less and more volume (steps of 0.01 in ln V), and the shape and atoms relaxed, in the same magnetic order, the pressure changes by +0.68 and −0.64 GPa, which is a bulk modulus of 66.0 GPa. Each 1% of volume changes a by 0.20%, b by 0.32% and c by 0.33%, and the angles too.", "The r²SCAN gap changes by −25 meV when squeezed and by +22 meV when stretched, so dE/d ln V is 2.37 eV and dE/dP is −35.9 meV per GPa.", "The least direct gap changes by −21 meV when squeezed and by +18 meV when stretched, so its dE/d ln V is 1.99 eV and its dE/dP is −30.1 meV per GPa.", "The integral of the spin density's size, which is 0.07 μB per atom, changes by −0.20% when squeezed and by +0.22% when stretched, so d ln m/d ln V is 0.21.", "The remaining notes are on the crystal's structure and ground state.", "Without a U, the gap in r²SCAN of a compound with moments on an open d shell can be several times too narrow."]}, "run_times": {"this_property": ["r²SCAN relaxation in a fixed cell, 11 runs (38 atoms, 100 k-points, spin-polarised): from 90 s (1 step) to 5.2 min (7 steps) on 16 vCPUs (Intel Xeon), summing to 37 min.", "r²SCAN single point with band energies, 3 runs (38 atoms, 100 k-points, bands at 53 k-points, spin-polarised): 93 s to 2.2 min each on 16 vCPUs (Intel Xeon), summing to 5.5 min.", "Together these used 11 vCPU-hours."]}}